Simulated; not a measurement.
{"formula": "SrBi2O(BO3)2", "space_group": "P6_3/m", "property": "infrared spectrum", "method": {"name": "r²SCAN+rVV10, from the harmonic vibrations at Γ and the Born charges, with the response to a field in r²SCAN", "program": "dft", "known_error": "In our tests of r²SCAN on 200 measured infrared and Raman lines of 41 crystals, half of the frequencies were within 1.6% and nine in ten within 7%, soft ones worst, but no intensity was compared with a measurement."}, "notes": ["By symmetry, the optical modes are 19Ag + 17E1g + 19E2g, seen in Raman spectra alone; 16Au + 18E1u, seen in infrared spectra alone; and 17Bg + 19Bu + 17E2u, seen in neither.", "Only a few kinds of bond are examined in naming a mode's motion, so it may also stretch others.", "The lines are at their harmonic, transverse frequencies. Stability away from Γ wasn't calculated. Intensities are areas, averaged over directions and for a mole of the formula as it's written. A relative one has the largest as 100, and is null where symmetry forbids the line. Brackets give the direction of the field that is absorbed. Only the main shares of the kinetic energy are given.", "The values leave out spin–orbit coupling.", "The remaining notes are on the crystal's structure and ground state.", "Without spin–orbit coupling, a wide gap in r²SCAN+rVV10 of an oxide of Bi is typically within about 10% of the measured edge of absorption.", "With spin–orbit coupling a gap in r²SCAN+rVV10 is usually too narrow, so it needn't be nearer the real one than the gap without."], "caution": "The crystal's structure or ground state is in some doubt; see the notes after the results.", "structure": {"cell": {"a": 9.117, "c": 12.777}, "sites": [["Sr", "6h", 0.0471, 0.3721, 0.25], ["Bi", "12i", 0.0306, 0.3438, 0.5877], ["B", "4e", 0, 0, 0.1162], ["B", "4f", "1/3", "2/3", 0.0801], ["B", "4f", "1/3", "2/3", 0.6337], ["O", "6h", 0.038, 0.6627, 0.25], ["O", "12i", 0.0295, 0.8663, 0.6153], ["O", "12i", 0.175, 0.5225, 0.0808], ["O", "12i", 0.2023, 0.699, 0.6313]], "relaxed_in": "r²SCAN+rVV10", "starting_structure": "a calculated one from the Materials Project"}, "values": {"infrared_active_lines": 34, "strongest_line_cm-1": 1294, "its_intensity_km_per_mol": 3532, "total_intensity_km_per_mol": 11189, "highest_polar_longitudinal_frequency_cm-1": 1376, "lines": [{"frequency_cm-1": 48, "symmetry": "Bu", "relative_intensity": null, "raman_active": false, "kinetic_energy": "Bi 79%"}, {"frequency_cm-1": 52, "symmetry": "Ag", "relative_intensity": null, "raman_active": true, "kinetic_energy": "Bi 73%, O 18%"}, {"frequency_cm-1": 52, "symmetry": "E2u", "relative_intensity": null, "raman_active": false, "kinetic_energy": "Bi 94%"}, {"frequency_cm-1": 53, "symmetry": "E2g", "relative_intensity": null, "raman_active": true, "kinetic_energy": "Bi 67%, Sr 17%"}, {"frequency_cm-1": 58, "symmetry": "E1g", "relative_intensity": null, "raman_active": true, "kinetic_energy": "Bi 92%"}, {"frequency_cm-1": 61, "symmetry": "E2u", "relative_intensity": null, "raman_active": false, "kinetic_energy": "Bi 89%"}, {"frequency_cm-1": 66, "symmetry": "Ag", "relative_intensity": null, "raman_active": true, "kinetic_energy": "Bi 64%, Sr 21%"}, {"frequency_cm-1": 70, "symmetry": "Bg", "relative_intensity": null, "raman_active": false, "kinetic_energy": "Bi 87%"}, {"frequency_cm-1": 71, "symmetry": "Bg", "relative_intensity": null, "raman_active": false, "kinetic_energy": "Bi 76%, O 24%"}, {"frequency_cm-1": 72, "symmetry": "E1g", "relative_intensity": null, "raman_active": true, "kinetic_energy": "Bi 87%"}, {"frequency_cm-1": 73, "symmetry": "Au (∥ c)", "relative_intensity": 0, "raman_active": false, "kinetic_energy": "Bi 91%"}, {"frequency_cm-1": 74, "symmetry": "E1u (⊥ c)", "relative_intensity": 2, "raman_active": false, "kinetic_energy": "Bi 87%"}, {"frequency_cm-1": 77, "symmetry": "E2g", "relative_intensity": null, "raman_active": true, "kinetic_energy": "Bi 87%"}, {"frequency_cm-1": 80, "symmetry": "Bu", "relative_intensity": null, "raman_active": false, "kinetic_energy": "Bi 67%, Sr 20%"}, {"frequency_cm-1": 80, "symmetry": "E1g", "relative_intensity": null, "raman_active": true, "kinetic_energy": "Bi 77%"}, {"frequency_cm-1": 82, "symmetry": "E2u", "relative_intensity": null, "raman_active": false, "kinetic_energy": "Bi 82%"}, {"frequency_cm-1": 93, "symmetry": "Bg", "relative_intensity": null, "raman_active": false, "kinetic_energy": "Bi 79%, O 20%"}, {"frequency_cm-1": 99, "symmetry": "Au (∥ c)", "relative_intensity": 0, "raman_active": false, "kinetic_energy": "Bi 61%, O 32%"}, {"frequency_cm-1": 101, "symmetry": "E1u (⊥ c)", "relative_intensity": 3, "raman_active": false, "kinetic_energy": "Bi 59%, Sr 26%"}, {"frequency_cm-1": 101, "symmetry": "E2g", "relative_intensity": null, "raman_active": true, "kinetic_energy": "Bi 49%, O 27%, Sr 21%"}, {"frequency_cm-1": 101, "symmetry": "E1g", "relative_intensity": null, "raman_active": true, "kinetic_energy": "O 77%", "motion": "shifts BO₃ groups"}, {"frequency_cm-1": 104, "symmetry": "Bu", "relative_intensity": null, "raman_active": false, "kinetic_energy": "O 67%, Bi 21%"}, {"frequency_cm-1": 105, "symmetry": "E2g", "relative_intensity": null, "raman_active": true, "kinetic_energy": "Bi 34%, Sr 31%, O 31%"}, {"frequency_cm-1": 114, "symmetry": "E2u", "relative_intensity": null, "raman_active": false, "kinetic_energy": "O 83%", "motion": "shifts BO₃ groups"}, {"frequency_cm-1": 115, "symmetry": "E1u (⊥ c)", "relative_intensity": 20, "raman_active": false, "kinetic_energy": "Bi 35%, O 32%, Sr 28%"}, {"frequency_cm-1": 116, "symmetry": "Ag", "relative_intensity": null, "raman_active": true, "kinetic_energy": "Bi 48%, O 32%, Sr 16%"}, {"frequency_cm-1": 117, "symmetry": "Au (∥ c)", "relative_intensity": 0, "raman_active": false, "kinetic_energy": "O 82%", "motion": "turns BO₃ groups"}, {"frequency_cm-1": 127, "symmetry": "Au (∥ c)", "relative_intensity": 11, "raman_active": false, "kinetic_energy": "O 51%, Bi 31%"}, {"frequency_cm-1": 134, "symmetry": "Bu", "relative_intensity": null, "raman_active": false, "kinetic_energy": "Bi 60%, O 29%"}, {"frequency_cm-1": 137, "symmetry": "Bg", "relative_intensity": null, "raman_active": false, "kinetic_energy": "O 78%, Bi 20%", "motion": "turns BO₃ groups"}, {"frequency_cm-1": 138, "symmetry": "Ag", "relative_intensity": null, "raman_active": true, "kinetic_energy": "O 60%, Sr 24%, Bi 15%", "motion": "turns BO₃ groups"}, {"frequency_cm-1": 145, "symmetry": "Ag", "relative_intensity": null, "raman_active": true, "kinetic_energy": "Bi 46%, O 26%, Sr 25%"}, {"frequency_cm-1": 150, "symmetry": "E2u", "relative_intensity": null, "raman_active": false, "kinetic_energy": "Sr 53%, O 31%"}, {"frequency_cm-1": 150, "symmetry": "Bu", "relative_intensity": null, "raman_active": false, "kinetic_energy": "Sr 41%, O 39%, Bi 19%"}, {"frequency_cm-1": 153, "symmetry": "E1g", "relative_intensity": null, "raman_active": true, "kinetic_energy": "Sr 44%, O 40%, Bi 16%"}, {"frequency_cm-1": 153, "symmetry": "Bg", "relative_intensity": null, "raman_active": false, "kinetic_energy": "Sr 55%, O 29%"}, {"frequency_cm-1": 154, "symmetry": "E2g", "relative_intensity": null, "raman_active": true, "kinetic_energy": "Sr 45%, O 36%"}, {"frequency_cm-1": 157, "symmetry": "Au (∥ c)", "relative_intensity": 0, "raman_active": false, "kinetic_energy": "O 65%, Bi 22%"}, {"frequency_cm-1": 158, "symmetry": "E1u (⊥ c)", "relative_intensity": 26, "raman_active": false, "kinetic_energy": "Sr 48%, O 44%"}, {"frequency_cm-1": 160, "symmetry": "Bu", "relative_intensity": null, "raman_active": false, "kinetic_energy": "Sr 70%, O 20%"}, {"frequency_cm-1": 160, "symmetry": "Ag", "relative_intensity": null, "raman_active": true, "kinetic_energy": "Sr 56%, O 26%, Bi 16%"}, {"frequency_cm-1": 167, "symmetry": "Bg", "relative_intensity": null, "raman_active": false, "kinetic_energy": "O 66%", "motion": "shifts BO₃ groups"}, {"frequency_cm-1": 172, "symmetry": "E2g", "relative_intensity": null, "raman_active": true, "kinetic_energy": "Sr 60%, O 26%"}, {"frequency_cm-1": 175, "symmetry": "E1u (⊥ c)", "relative_intensity": 0, "raman_active": false, "kinetic_energy": "Sr 67%, Bi 26%"}, {"frequency_cm-1": 177, "symmetry": "E1g", "relative_intensity": null, "raman_active": true, "kinetic_energy": "O 66%, Sr 28%"}, {"frequency_cm-1": 177, "symmetry": "Bu", "relative_intensity": null, "raman_active": false, "kinetic_energy": "O 51%, Sr 32%"}, {"frequency_cm-1": 190, "symmetry": "E2u", "relative_intensity": null, "raman_active": false, "kinetic_energy": "O 75%, Sr 16%"}, {"frequency_cm-1": 192, "symmetry": "E2g", "relative_intensity": null, "raman_active": true, "kinetic_energy": "O 73%, Bi 16%"}, {"frequency_cm-1": 195, "symmetry": "Bg", "relative_intensity": null, "raman_active": false, "kinetic_energy": "O 68%, Sr 17%", "motion": "shifts BO₃ groups"}, {"frequency_cm-1": 198, "symmetry": "Ag", "relative_intensity": null, "raman_active": true, "kinetic_energy": "O 48%, Sr 39%"}, {"frequency_cm-1": 199, "symmetry": "Au (∥ c)", "relative_intensity": 6, "raman_active": false, "kinetic_energy": "Sr 66%, O 26%"}, {"frequency_cm-1": 201, "symmetry": "E2u", "relative_intensity": null, "raman_active": false, "kinetic_energy": "O 86%", "motion": "turns BO₃ groups"}, {"frequency_cm-1": 203, "symmetry": "Ag", "relative_intensity": null, "raman_active": true, "kinetic_energy": "O 68%", "motion": "shifts BO₃ groups"}, {"frequency_cm-1": 210, "symmetry": "E1g", "relative_intensity": null, "raman_active": true, "kinetic_energy": "O 89%", "motion": "turns BO₃ groups"}, {"frequency_cm-1": 211, "symmetry": "E1u (⊥ c)", "relative_intensity": 3, "raman_active": false, "kinetic_energy": "O 86%"}, {"frequency_cm-1": 230, "symmetry": "E1u (⊥ c)", "relative_intensity": 12, "raman_active": false, "kinetic_energy": "O 87%"}, {"frequency_cm-1": 234, "symmetry": "E2g", "relative_intensity": null, "raman_active": true, "kinetic_energy": "O 86%"}, {"frequency_cm-1": 242, "symmetry": "Ag", "relative_intensity": null, "raman_active": true, "kinetic_energy": "O 91%"}, {"frequency_cm-1": 243, "symmetry": "Bu", "relative_intensity": null, "raman_active": false, "kinetic_energy": "O 76%"}, {"frequency_cm-1": 253, "symmetry": "E2g", "relative_intensity": null, "raman_active": true, "kinetic_energy": "O 92%"}, {"frequency_cm-1": 255, "symmetry": "E1u (⊥ c)", "relative_intensity": 11, "raman_active": false, "kinetic_energy": "O 91%"}, {"frequency_cm-1": 256, "symmetry": "E1g", "relative_intensity": null, "raman_active": true, "kinetic_energy": "O 85%"}, {"frequency_cm-1": 259, "symmetry": "Bg", "relative_intensity": null, "raman_active": false, "kinetic_energy": "O 75%", "motion": "shifts BO₃ groups"}, {"frequency_cm-1": 259, "symmetry": "Au (∥ c)", "relative_intensity": 7, "raman_active": false, "kinetic_energy": "O 79%, B 17%", "motion": "shifts BO₃ groups"}, {"frequency_cm-1": 262, "symmetry": "Bu", "relative_intensity": null, "raman_active": false, "kinetic_energy": "O 91%"}, {"frequency_cm-1": 262, "symmetry": "E2u", "relative_intensity": null, "raman_active": false, "kinetic_energy": "O 90%", "motion": "turns BO₃ groups"}, {"frequency_cm-1": 277, "symmetry": "Ag", "relative_intensity": null, "raman_active": true, "kinetic_energy": "O 91%"}, {"frequency_cm-1": 279, "symmetry": "Bu", "relative_intensity": null, "raman_active": false, "kinetic_energy": "O 80%", "motion": "shifts BO₃ groups"}, {"frequency_cm-1": 280, "symmetry": "E2g", "relative_intensity": null, "raman_active": true, "kinetic_energy": "O 83%"}, {"frequency_cm-1": 283, "symmetry": "E2u", "relative_intensity": null, "raman_active": false, "kinetic_energy": "O 85%"}, {"frequency_cm-1": 287, "symmetry": "E1u (⊥ c)", "relative_intensity": 2, "raman_active": false, "kinetic_energy": "O 91%"}, {"frequency_cm-1": 290, "symmetry": "E1g", "relative_intensity": null, "raman_active": true, "kinetic_energy": "O 85%"}, {"frequency_cm-1": 293, "symmetry": "Au (∥ c)", "relative_intensity": 0, "raman_active": false, "kinetic_energy": "O 91%", "motion": "turns BO₃ groups"}, {"frequency_cm-1": 295, "symmetry": "E2g", "relative_intensity": null, "raman_active": true, "kinetic_energy": "O 94%"}, {"frequency_cm-1": 298, "symmetry": "E1u (⊥ c)", "relative_intensity": 1, "raman_active": false, "kinetic_energy": "O 96%"}, {"frequency_cm-1": 301, "symmetry": "Bg", "relative_intensity": null, "raman_active": false, "kinetic_energy": "O 84%", "motion": "turns BO₃ groups"}, {"frequency_cm-1": 311, "symmetry": "Bu", "relative_intensity": null, "raman_active": false, "kinetic_energy": "O 87%", "motion": "turns BO₃ groups"}, {"frequency_cm-1": 315, "symmetry": "E1g", "relative_intensity": null, "raman_active": true, "kinetic_energy": "O 82%", "motion": "shifts BO₃ groups"}, {"frequency_cm-1": 316, "symmetry": "Ag", "relative_intensity": null, "raman_active": true, "kinetic_energy": "O 87%"}, {"frequency_cm-1": 316, "symmetry": "E2u", "relative_intensity": null, "raman_active": false, "kinetic_energy": "O 82%", "motion": "shifts BO₃ groups"}, {"frequency_cm-1": 319, "symmetry": "E1u (⊥ c)", "relative_intensity": 0, "raman_active": false, "kinetic_energy": "O 85%"}, {"frequency_cm-1": 328, "symmetry": "E2g", "relative_intensity": null, "raman_active": true, "kinetic_energy": "O 85%"}, {"frequency_cm-1": 331, "symmetry": "Ag", "relative_intensity": null, "raman_active": true, "kinetic_energy": "O 90%"}, {"frequency_cm-1": 338, "symmetry": "Bu", "relative_intensity": null, "raman_active": false, "kinetic_energy": "O 87%"}, {"frequency_cm-1": 345, "symmetry": "Au (∥ c)", "relative_intensity": 0, "raman_active": false, "kinetic_energy": "O 87%", "motion": "turns BO₃ groups"}, {"frequency_cm-1": 349, "symmetry": "Bg", "relative_intensity": null, "raman_active": false, "kinetic_energy": "O 88%", "motion": "turns BO₃ groups"}, {"frequency_cm-1": 357, "symmetry": "E2g", "relative_intensity": null, "raman_active": true, "kinetic_energy": "O 94%"}, {"frequency_cm-1": 358, "symmetry": "E1u (⊥ c)", "relative_intensity": 4, "raman_active": false, "kinetic_energy": "O 92%"}, {"frequency_cm-1": 363, "symmetry": "Bu", "relative_intensity": null, "raman_active": false, "kinetic_energy": "O 82%", "motion": "turns BO₃ groups"}, {"frequency_cm-1": 371, "symmetry": "Ag", "relative_intensity": null, "raman_active": true, "kinetic_energy": "O 83%", "motion": "stretches Bi–O"}, {"frequency_cm-1": 520, "symmetry": "E2u", "relative_intensity": null, "raman_active": false, "kinetic_energy": "O 95%", "motion": "stretches Bi–O"}, {"frequency_cm-1": 524, "symmetry": "E1g", "relative_intensity": null, "raman_active": true, "kinetic_energy": "O 96%", "motion": "stretches Bi–O"}, {"frequency_cm-1": 542, "symmetry": "Au (∥ c)", "relative_intensity": 31, "raman_active": false, "kinetic_energy": "O 97%", "motion": "stretches Bi–O"}, {"frequency_cm-1": 555, "symmetry": "E2g", "relative_intensity": null, "raman_active": true, "kinetic_energy": "O 90%", "motion": "bends BO₃ groups"}, {"frequency_cm-1": 556, "symmetry": "E1g", "relative_intensity": null, "raman_active": true, "kinetic_energy": "O 90%", "motion": "bends BO₃ groups"}, {"frequency_cm-1": 564, "symmetry": "E1u (⊥ c)", "relative_intensity": 3, "raman_active": false, "kinetic_energy": "O 90%", "motion": "bends BO₃ groups"}, {"frequency_cm-1": 571, "symmetry": "E2u", "relative_intensity": null, "raman_active": false, "kinetic_energy": "O 91%", "motion": "bends BO₃ groups"}, {"frequency_cm-1": 613, "symmetry": "Bg", "relative_intensity": null, "raman_active": false, "kinetic_energy": "O 83%", "motion": "stretches Bi–O"}, {"frequency_cm-1": 613, "symmetry": "E1g", "relative_intensity": null, "raman_active": true, "kinetic_energy": "O 91%", "motion": "bends BO₃ groups"}, {"frequency_cm-1": 615, "symmetry": "E2g", "relative_intensity": null, "raman_active": true, "kinetic_energy": "O 91%", "motion": "bends BO₃ groups"}, {"frequency_cm-1": 617, "symmetry": "E2u", "relative_intensity": null, "raman_active": false, "kinetic_energy": "O 92%", "motion": "bends BO₃ groups"}, {"frequency_cm-1": 619, "symmetry": "E1u (⊥ c)", "relative_intensity": 9, "raman_active": false, "kinetic_energy": "O 92%", "motion": "bends BO₃ groups"}, {"frequency_cm-1": 638, "symmetry": "E2u", "relative_intensity": null, "raman_active": false, "kinetic_energy": "O 94%", "motion": "bends BO₃ groups"}, {"frequency_cm-1": 638, "symmetry": "E1g", "relative_intensity": null, "raman_active": true, "kinetic_energy": "O 94%", "motion": "bends BO₃ groups"}, {"frequency_cm-1": 645, "symmetry": "E1u (⊥ c)", "relative_intensity": 3, "raman_active": false, "kinetic_energy": "O 93%", "motion": "bends BO₃ groups"}, {"frequency_cm-1": 645, "symmetry": "E2g", "relative_intensity": null, "raman_active": true, "kinetic_energy": "O 94%", "motion": "bends BO₃ groups"}, {"frequency_cm-1": 668, "symmetry": "Au (∥ c)", "relative_intensity": 6, "raman_active": false, "kinetic_energy": "B 78%, O 22%", "motion": "bends BO₃ groups"}, {"frequency_cm-1": 677, "symmetry": "Bg", "relative_intensity": null, "raman_active": false, "kinetic_energy": "B 69%, O 31%", "motion": "bends BO₃ groups"}, {"frequency_cm-1": 684, "symmetry": "Au (∥ c)", "relative_intensity": 3, "raman_active": false, "kinetic_energy": "B 79%, O 21%", "motion": "bends BO₃ groups"}, {"frequency_cm-1": 708, "symmetry": "Ag", "relative_intensity": null, "raman_active": true, "kinetic_energy": "B 76%, O 24%", "motion": "bends BO₃ groups"}, {"frequency_cm-1": 709, "symmetry": "Bu", "relative_intensity": null, "raman_active": false, "kinetic_energy": "B 77%, O 23%", "motion": "bends BO₃ groups"}, {"frequency_cm-1": 719, "symmetry": "Bu", "relative_intensity": null, "raman_active": false, "kinetic_energy": "B 74%, O 26%", "motion": "bends BO₃ groups"}, {"frequency_cm-1": 728, "symmetry": "Bg", "relative_intensity": null, "raman_active": false, "kinetic_energy": "B 77%, O 23%", "motion": "bends BO₃ groups"}, {"frequency_cm-1": 743, "symmetry": "Ag", "relative_intensity": null, "raman_active": true, "kinetic_energy": "B 79%, O 21%", "motion": "bends BO₃ groups"}, {"frequency_cm-1": 756, "symmetry": "Au (∥ c)", "relative_intensity": 0, "raman_active": false, "kinetic_energy": "B 79%, O 21%", "motion": "bends BO₃ groups"}, {"frequency_cm-1": 760, "symmetry": "Bg", "relative_intensity": null, "raman_active": false, "kinetic_energy": "B 77%, O 23%", "motion": "bends BO₃ groups"}, {"frequency_cm-1": 765, "symmetry": "Bu", "relative_intensity": null, "raman_active": false, "kinetic_energy": "B 79%, O 21%", "motion": "bends BO₃ groups"}, {"frequency_cm-1": 765, "symmetry": "Ag", "relative_intensity": null, "raman_active": true, "kinetic_energy": "B 79%, O 21%", "motion": "bends BO₃ groups"}, {"frequency_cm-1": 901, "symmetry": "Bg", "relative_intensity": null, "raman_active": false, "kinetic_energy": "O 100%", "motion": "stretches B–O symmetrically"}, {"frequency_cm-1": 902, "symmetry": "Ag", "relative_intensity": null, "raman_active": true, "kinetic_energy": "O 100%", "motion": "stretches B–O symmetrically"}, {"frequency_cm-1": 903, "symmetry": "Au (∥ c)", "relative_intensity": 0, "raman_active": false, "kinetic_energy": "O 100%", "motion": "stretches B–O symmetrically"}, {"frequency_cm-1": 904, "symmetry": "Bu", "relative_intensity": null, "raman_active": false, "kinetic_energy": "O 100%", "motion": "stretches B–O symmetrically"}, {"frequency_cm-1": 930, "symmetry": "Au (∥ c)", "relative_intensity": 0, "raman_active": false, "kinetic_energy": "O 100%", "motion": "stretches B–O symmetrically"}, {"frequency_cm-1": 933, "symmetry": "Bu", "relative_intensity": null, "raman_active": false, "kinetic_energy": "O 100%", "motion": "stretches B–O symmetrically"}, {"frequency_cm-1": 934, "symmetry": "Bg", "relative_intensity": null, "raman_active": false, "kinetic_energy": "O 100%", "motion": "stretches B–O symmetrically"}, {"frequency_cm-1": 938, "symmetry": "Ag", "relative_intensity": null, "raman_active": true, "kinetic_energy": "O 100%", "motion": "stretches B–O symmetrically"}, {"frequency_cm-1": 960, "symmetry": "Au (∥ c)", "relative_intensity": 0, "raman_active": false, "kinetic_energy": "O 100%", "motion": "stretches B–O symmetrically"}, {"frequency_cm-1": 960, "symmetry": "Bg", "relative_intensity": null, "raman_active": false, "kinetic_energy": "O 100%", "motion": "stretches B–O symmetrically"}, {"frequency_cm-1": 964, "symmetry": "Ag", "relative_intensity": null, "raman_active": true, "kinetic_energy": "O 100%", "motion": "stretches B–O symmetrically"}, {"frequency_cm-1": 965, "symmetry": "Bu", "relative_intensity": null, "raman_active": false, "kinetic_energy": "O 100%", "motion": "stretches B–O symmetrically"}, {"frequency_cm-1": 1204, "symmetry": "E2u", "relative_intensity": null, "raman_active": false, "kinetic_energy": "B 75%, O 25%", "motion": "stretches B–O antisymmetrically"}, {"frequency_cm-1": 1210, "symmetry": "E1g", "relative_intensity": null, "raman_active": true, "kinetic_energy": "B 74%, O 26%", "motion": "stretches B–O antisymmetrically"}, {"frequency_cm-1": 1210, "symmetry": "E1u (⊥ c)", "relative_intensity": 40, "raman_active": false, "kinetic_energy": "B 74%, O 25%", "motion": "stretches B–O antisymmetrically"}, {"frequency_cm-1": 1220, "symmetry": "E2g", "relative_intensity": null, "raman_active": true, "kinetic_energy": "B 74%, O 26%", "motion": "stretches B–O antisymmetrically"}, {"frequency_cm-1": 1274, "symmetry": "E1g", "relative_intensity": null, "raman_active": true, "kinetic_energy": "B 74%, O 26%", "motion": "stretches B–O antisymmetrically"}, {"frequency_cm-1": 1283, "symmetry": "E2g", "relative_intensity": null, "raman_active": true, "kinetic_energy": "B 75%, O 25%", "motion": "stretches B–O antisymmetrically"}, {"frequency_cm-1": 1284, "symmetry": "E2u", "relative_intensity": null, "raman_active": false, "kinetic_energy": "B 75%, O 25%", "motion": "stretches B–O antisymmetrically"}, {"frequency_cm-1": 1294, "symmetry": "E1u (⊥ c)", "relative_intensity": 100, "raman_active": false, "kinetic_energy": "B 75%, O 24%", "motion": "stretches B–O antisymmetrically"}, {"frequency_cm-1": 1323, "symmetry": "E1g", "relative_intensity": null, "raman_active": true, "kinetic_energy": "B 73%, O 27%", "motion": "stretches B–O antisymmetrically"}, {"frequency_cm-1": 1329, "symmetry": "E2u", "relative_intensity": null, "raman_active": false, "kinetic_energy": "B 73%, O 27%", "motion": "stretches B–O antisymmetrically"}, {"frequency_cm-1": 1347, "symmetry": "E2g", "relative_intensity": null, "raman_active": true, "kinetic_energy": "B 73%, O 27%", "motion": "stretches B–O antisymmetrically"}, {"frequency_cm-1": 1356, "symmetry": "E1u (⊥ c)", "relative_intensity": 12, "raman_active": false, "kinetic_energy": "B 72%, O 27%", "motion": "stretches B–O antisymmetrically"}]}, "ground_state": {"method": "r²SCAN+rVV10", "program": "dft", "energy_above_hull_meV_per_atom": 0, "magnetic_order": "none"}, "notes_on_the_results": {"notes": ["The Born charges, as means over directions and each element's atoms, are 2.60 for Sr, 4.59 for Bi, 1.99 for B and −2.25 for O. A line's dipole needn't follow from the mean Born charges, since their principal values run from 0.15 to 2.91 for B and from −4.52 to −1.14 for O.", "The remaining notes are on the crystal's structure and ground state.", "The ground state's band edges weren't searched for again with spin–orbit coupling, so its gap with that may be too wide."]}, "run_times": {"this_property": ["r²SCAN+rVV10 finite-difference Γ-point phonons with their ground state (72 atoms, 18 k-points): 9.8 min on 16 vCPUs (AMD EPYC).", "r²SCAN DFPT permittivity and Born charges with their ground state (72 atoms, 18 k-points, further k-points of its own for the field's response): 2.8 min on 16 vCPUs (Intel Xeon).", "Together these used 3.4 vCPU-hours."]}}